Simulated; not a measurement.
{"material": "A free film of monoclinic (P2₁/c) Hf0.5Zr0.5O2 with (-111) faces, 5 layers of cations thick, at its crystal's own lattice, with 3 × (NH3 taken up) on each face of the cell", "series": ["A free film of monoclinic (P2₁/c) Hf0.5Zr0.5O2 with (-111) faces, 5 layers of cations thick, at its crystal's own lattice, with both faces ended alike. What changes is the ending.", "A free film of a compound in the phase monoclinic (P2₁/c) with (-111) faces, 5 layers of cations thick, at its crystal's own lattice, with 3 × (NH3 taken up) on each face of the cell. What changes is the compound.", "A free film of monoclinic (P2₁/c) Hf0.5Zr0.5O2 with (-111) faces, 5 layers of cations thick, at its crystal's own lattice, with n × (NH3 taken up) on each face of the cell. What changes is the number n.", "A free film of Hf0.5Zr0.5O2 with faces that come from the fluorite cube's {111}, 5 layers of cations thick, at its crystal's own lattice, with 3 × (NH3 taken up) on each face of the cell. What changes is the phase and its face."], "method": "Plane-wave PAW DFT in VASP 6.6.1, with static nuclei and a 600 eV cutoff, on a neutral periodic film of Zr10Hf10O40H18N6 with 14 Å of vacuum and a dipole correction. It was cut from the crystal's r²SCAN+rVV10 structure (indexed on a cell of 5.107, 5.209 and 5.268 Å at 90.0°, 99.2° and 90.0°), with a face of 6.726 × 7.295 Å at 63.6°. Hf and Zr fill alternate planes, which cross the film. Energies are on a 1×2 k-mesh that is shifted off Γ. Levels are on a 2×2 one with Γ, which can miss a band's edge, and so are HSE06's energies, as differences from r²SCAN+rVV10's. One-shot HSE06 is HSE06's energy and levels on r²SCAN+rVV10's orbitals, without self-consistency. There is no vibrational energy, substrate or electrode. The learned potential PET-MAD, with an electrostatic term of ours, relaxed 1446 arrangements of a face on 1 cut of the crystal, with the inside held, and then 48 whole films. With its steps, r²SCAN+rVV10 relaxed 4 structures, and this is the lowest that keeps the phase. The others ended +0.04, +0.05 and +0.06 eV from it. No larger cell was searched, and no other phase unless the film fell into it. Every atom was free, with no symmetry. The other functionals' values are single points on that structure and on its crystal's. By our own marks, a film keeps its phase if at most a twentieth of its middle layers' bonds break, as few are new, and as vectors they lie within 0.42 Å of the crystal's on average. A bond that moves by over 1.2 Å counts as broken.", "known_errors": ["r²SCAN+rVV10's adsorption energies of water, with no vibrations, against 10 heats measured on oxides' powders: 39% off on average (our mark is 25%), and 10 are too large in size; the changes between them are 59% off (mark 50%), and 26 of 33 go the right way. This missed our marks.", "r²SCAN+rVV10's adsorption energies of water and ammonia, with no vibrations, against 6 from thermal desorption off single faces of TiO2 and MgO: 24% off on average (our mark is 25%), and 5 are too large in size; the changes between them are 40% off (mark 50%), and 6 of 6 go the right way. This met our marks.", "r²SCAN+rVV10's surface energies with water, against 7 measured on powders: 62% off on average (our mark is 25%), and 0 are too large in size; the changes between them are 92% off (mark 50%), and 13 of 17 go the right way. This missed our marks.", "The crystals' ionisation energies in HSE06, one-shot or self-consistent, against 9 from photoemission on oxides and GaN: 7% off on average (our mark is 10%), and 3 are too large in size; the changes between them are 71% off (mark 50%), and 24 of 27 go the right way. This missed our marks.", "A search with twice the effort, from another seed, found a lower form, by over 0.02 J/m², in 3 of 34 films with an ending or moved ions that keep their phase. The largest gain was 0.09 J/m², or 8% of their mean surface energy.", "The records give the forms so found, but a film with no such start may have missed as much.", "With hydrogen on the faces, the levels depend on which of several nearly tied arrangements is lowest. In 33 of our first 94 watered films with several forms, those within 0.1 eV of each other differed by over 0.5 eV in the vacuum's step, and by up to 1.9 eV, or 30% of an ionisation energy.", "In PBEsol, Quantum ESPRESSO's energies for each area differ from VASP's by 1.1% on average, in 82 of our bare films.", "On average over the 306 of our bare Hf0.5Zr0.5O2 films that had both, one-shot HSE06 differs from self-consistent HSE06 by 0.2% in the energy for each area, +0.05 eV (+0.6%) in the ionisation energy and +0.13 eV (+2.4%) in the gap."], "thickness_at_the_crystal's_density_nm": 1.57, "r²SCAN+rVV10_phase": "Of the 50 bonds that its middle has as cut, it has broken 0, and it has made 0 new. As vectors they lie 0.04 Å from the crystal's. The coordination there is 6.7. So it keeps its phase.", "energies": {"about": "The film's energy over that of its crystal and the gases, for the area of its two faces, so it's their mean. The cell takes up 6 NH3, as free molecules at 0 K.", "surface_energy_J_per_m2": {"r²SCAN+rVV10": 0.283, "r²SCAN": 0.24, "PBEsol": 0.169, "LDA": -0.009, "one-shot HSE06": 0.286, "spread_as_percent_of_the_main_value": 104}, "the_compound's_usual_phase": "monoclinic (P2₁/c)", "the_film's_energy_over_that_phase's_crystal_and_the_gases_meV_per_cation": {"r²SCAN+rVV10": 77.6, "r²SCAN": 65.9, "PBEsol": 46.4, "LDA": -2.4, "one-shot HSE06": 78.6}, "coverage": "6.82 × (NH3 taken up) per nm²", "energy_of_the_change_from_the_bare_film_eV": {"for": "each (NH3 taken up)", "r²SCAN+rVV10": -1.048, "r²SCAN": -0.875, "PBEsol": -0.876, "LDA": -1.235, "one-shot HSE06": -0.728, "methods_agree_on_the_sign": "yes"}}, "r²SCAN+rVV10_stress": {"about": "The film's stress beyond its crystal's, as the mean of its two faces. It's positive where a face would shrink, and x is along the cell's first axis.", "surface_stress_N_per_m": {"xx": 0.76, "yy": 0.48, "xy": -0.18}}, "levels_eV": {"the_top's_vacuum_over_the_bottom's": {"r²SCAN+rVV10": -0.03, "r²SCAN": -0.02, "PBEsol": -0.02, "LDA": -0.03}, "about_the_edges": "Against the vacuum beside each face. The film's own edges are its last filled and first empty levels, wherever in the film they lie. The crystal's edges are those of the bulk, placed by the mean potential at the middle layers' cations, so they leave out surface states and confinement.", "the_film's_own_edges": {"r²SCAN+rVV10": {"top": {"ionisation_energy": 4.45, "electron_affinity": 0.72}, "bottom": {"ionisation_energy": 4.47, "electron_affinity": 0.74}, "gap": 3.73}, "one-shot HSE06": {"top": {"ionisation_energy": 5.15, "electron_affinity": 0.75}, "bottom": {"ionisation_energy": 5.18, "electron_affinity": 0.77}, "gap": 4.41}}, "the_crystal's_edges": {"r²SCAN+rVV10": {"top": {"ionisation_energy": 4.54, "electron_affinity": 0.27}, "bottom": {"ionisation_energy": 4.56, "electron_affinity": 0.29}, "gap": 4.27}, "one-shot HSE06": {"top": {"ionisation_energy": 5.27, "electron_affinity": -0.18}, "bottom": {"ionisation_energy": 5.29, "electron_affinity": -0.15}, "gap": 5.44}}, "change_in_the_crystal's_ionisation_energy_from_the_bare_film_as_the_faces'_mean": {"r²SCAN+rVV10": -2.66, "one-shot HSE06": -2.66, "methods_agree_on_the_sign": "yes"}}, "r²SCAN+rVV10_structure": {"about": "Coordinations are Hoppe's effective ones, with their weighted bond lengths. An anion's charge is Bader's, with its hydrogens'. A face's anions are those down to 1.2 Å under its outer layer of cations.", "space_group_within_0.05_A": "P1", "its_cut_leaves_two_like_faces": true, "the_crystal": {"coordination": 6.7, "bond_A": 2.134, "bader_charge_e": 2.67, "anions": ["4 O on 3 cations at 2.09 Å, -1.31 e", "4 O on 4 cations at 2.20 Å, -1.36 e"]}, "layers_of_cations_from_the_top": {"coordination": [6.7, 6.8, 6.7, 6.8, 6.7], "bond_A": [2.148, 2.133, 2.133, 2.133, 2.149], "bader_charge_e": [2.65, 2.67, 2.67, 2.66, 2.65]}, "spacings_between_them_A": [3.157, 3.16, 3.161, 3.156], "their_changes_from_the_crystal's_percent": [0.3, 0.4, 0.4, 0.3], "each_face's_anions_and_any_foreign_ones_inside": {"top": ["1 NH2 on 2 cations at 2.27 Å, -0.64 e", "2 NH3 on 1 cation at 2.45 Å, +0.03 e", "4 O on 3 cations at 2.12 Å, -1.32 e", "2 O on 4 cations at 2.18 Å, -1.35 e", "1 OH on 1 cation at 2.13 Å, -0.72 e"], "bottom": ["1 NH2 on 2 cations at 2.28 Å, -0.64 e", "2 NH3 on 1 cation at 2.44 Å, +0.04 e", "4 O on 3 cations at 2.12 Å, -1.32 e", "2 O on 4 cations at 2.18 Å, -1.35 e", "1 OH on 1 cation at 2.16 Å, -0.73 e"]}, "cell_A": [[6.726, 0.0, 0.0], [3.239, 6.537, 0.0], [0.0, 0.0, 33.3]], "fractional_positions": {"H": "0.5403 0.1436 0.7896; 0.0918 0.5705 0.7859; 0.9632 0.8187 0.7781; 0.2822 0.2142 0.7743; 0.4702 0.9729 0.7683; 0.8341 0.6787 0.7680; 0.4320 0.6553 0.7611; 0.8849 0.1215 0.7531; 0.7367 0.3707 0.7476; 0.9753 0.5195 0.2542; 0.8275 0.7681 0.2486; 0.2812 0.2363 0.2393; 0.8791 0.2126 0.2342; 0.2449 0.9170 0.2320; 0.4356 0.6768 0.2263; 0.7479 0.0724 0.2258; 0.6173 0.3210 0.2182; 0.1792 0.7437 0.2104", "N": "0.4446 0.1240 0.7682; 0.9859 0.6808 0.7673; 0.7851 0.2324 0.7339; 0.9259 0.6575 0.2679; 0.7275 0.2105 0.2361; 0.2724 0.7653 0.2320", "O": "0.5212 0.7205 0.7523; 0.1548 0.3459 0.7121; 0.7107 0.8775 0.7045; 0.4007 0.5139 0.6971; 0.1303 0.8947 0.6955; 0.7984 0.5335 0.6698; 0.3569 0.0576 0.6634; 0.7207 0.1795 0.6537; 0.0885 0.6087 0.6331; 0.4552 0.7161 0.6225; 0.0128 0.2413 0.6151; 0.6968 0.8864 0.5998; 0.4201 0.2646 0.5906; 0.0984 0.9129 0.5755; 0.6608 0.4356 0.5700; 0.0204 0.5501 0.5586; 0.3961 0.9651 0.5376; 0.7563 0.0881 0.5271; 0.3139 0.6116 0.5209; 0.9995 0.2564 0.5060; 0.7234 0.6330 0.4949; 0.4005 0.2830 0.4806; 0.9642 0.8042 0.4751; 0.3208 0.9222 0.4637; 0.6971 0.3366 0.4427; 0.0600 0.4565 0.4322; 0.6157 0.9818 0.4259; 0.3028 0.6252 0.4104; 0.0255 0.0033 0.4008; 0.7021 0.6531 0.3865; 0.2650 0.1762 0.3796; 0.6266 0.2813 0.3683; 0.9979 0.7059 0.3476; 0.3641 0.8334 0.3386; 0.9164 0.3597 0.3315; 0.5930 0.9951 0.3069; 0.3218 0.3740 0.3029; 0.0051 0.0143 0.2975; 0.5643 0.5457 0.2898; 0.1953 0.1680 0.2482", "Hf": "0.5091 0.2024 0.7005; 0.4864 0.7530 0.6888; 0.8146 0.5778 0.6063; 0.7725 0.1287 0.5933; 0.1166 0.9472 0.5113; 0.0758 0.4976 0.4985; 0.4190 0.3164 0.4163; 0.3768 0.8694 0.4037; 0.7129 0.6905 0.3225; 0.6796 0.2394 0.3085", "Zr": "0.0378 0.6525 0.6934; 0.0050 0.2008 0.6793; 0.3419 0.0231 0.5978; 0.2986 0.5757 0.5854; 0.6426 0.3948 0.5031; 0.6011 0.9447 0.4903; 0.9463 0.7636 0.4081; 0.9036 0.3144 0.3954; 0.2324 0.1378 0.3126; 0.2098 0.6880 0.3009"}}, "run_times": ["a crystal's r²SCAN+rVV10 relaxation in VASP, with steps from PET-MAD (12 atoms): 255 s on 16 vCPUs (AMD EPYC).", "a search of the faces with the learned potential PET-MAD, 5 runs (60 to 84 atoms): 226 to 1,877 s each on 16 vCPUs (AMD EPYC, Intel Xeon).", "a film's r²SCAN+rVV10 relaxation in VASP, with steps from PET-MAD, 5 runs (60 to 84 atoms): 659 to 1,688 s each on 16 vCPUs (AMD EPYC, Intel Xeon).", "relaxations with the learned potential PET-MAD, 2 runs (60 to 84 atoms): 37 to 49 s each on 8 vCPUs (AMD EPYC, Intel Xeon).", "a film's single points in VASP, in r²SCAN+rVV10, r²SCAN, PBEsol and the LDA, with Bader's charges by critic2, 2 runs (60 to 84 atoms): 1,228 to 2,785 s each on 16 vCPUs (AMD EPYC, Intel Xeon).", "a film's one-shot HSE06 single point in VASP, after one in r²SCAN+rVV10 (84 atoms): 972 s on 32 vCPUs (Intel Xeon).", "a crystal's single points in VASP, in r²SCAN+rVV10, r²SCAN, PBEsol and the LDA, with Bader's charges by critic2 (12 atoms): 233 s on 8 vCPUs (AMD EPYC).", "a crystal's one-shot HSE06 single point in VASP, after one in r²SCAN+rVV10, 2 runs (12 atoms): 210 to 269 s each on 8 vCPUs (AMD EPYC).", "a crystal's single points in VASP, in r²SCAN+rVV10, r²SCAN, PBEsol and the LDA, with Bader's charges by critic2 (12 atoms): 322 s on 16 vCPUs (AMD EPYC).", "a film's one-shot HSE06 single point in VASP, after one in r²SCAN+rVV10 (60 atoms): 1,235 s on 16 vCPUs (Intel Xeon).", "a molecule's r²SCAN+rVV10 relaxation in VASP, and its single points in the other functionals (4 atoms): 344 s on 16 vCPUs (Intel Xeon)."]}